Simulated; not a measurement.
{"material": "amorphous Sn₈₀Zr₁₄Ge₆ oxide", "nominal_atomic_percent": {"Ge": 2.0, "O": 66.67, "Sn": 26.67, "Zr": 4.67}, "how_its_cells_were_made": "The learned potential PET-MAD-S 1.6 cooled 6 melts of about 101 atoms (starting temperature 3200 to 3700 K) at 69 to 81 K/ps, with its pressure corrected to DFT's, to 45% of their starting temperature, and then to 300 K in a few ps. VASP, in r²SCAN+rVV10 without spin, then relaxed each glass's atoms and volume at 0 K. Springs kept the hot anions from pairing. So fast a quench leaves more disorder than a real glass has, and the composition may really crystallise or unmix.", "cell": "Number 1 of 6. One cell's values scatter about the glass's.", "atoms_in_the_cell": {"Ge": 2, "O": 68, "Sn": 27, "Zr": 5}, "structure": {"method": "A learned potential's quench, last relaxed in r²SCAN+rVV10 by our DFT code.", "cubic_cell_side_angstrom": 10.782, "positions_angstrom": {"Ge": [[2.77, 1.63, 5.11], [10.77, 6.4, 2.35]], "O": [[5.76, 4.67, 1.59], [9.54, 7.15, 3.44], [0.07, 8.6, 5.32], [6.98, 2.85, 10.01], [10.16, 2.05, 3.04], [7.46, 8.03, 0.31], [9.53, 3.57, 5.5], [1.62, 7.15, 7.35], [5.52, 10.41, 3.02], [2.7, 9.39, 2.38], [10.1, 6.17, 0.78], [8.41, 7.53, 8.04], [7.62, 4.52, 7.5], [5.22, 3.03, 7.64], [7.67, 1.72, 7.14], [3.78, 8.57, 4.77], [0.84, 10.31, 9.22], [10.71, 7.05, 9.06], [10.03, 6.01, 6.32], [7.79, 5.38, 10.21], [10.58, 4.17, 8.4], [4.91, 0.22, 8.7], [3.57, 8.09, 8.82], [10.67, 1.8, 6.96], [7.07, 2.52, 4.54], [1.47, 2.72, 4.49], [9.1, 0.29, 5.01], [2.65, 3.92, 6.41], [5.65, 6.16, 8.44], [10.57, 0.83, 0.45], [4.76, 8.47, 0.74], [1.87, 8.24, 0.15], [9.86, 9.84, 7.48], [2.2, 5.02, 8.71], [7.93, 5.06, 2.84], [2.98, 1.42, 6.87], [9.45, 1.83, 9.16], [2.37, 9.54, 6.62], [9.95, 9.04, 0.01], [1.88, 1.22, 2.05], [5.29, 4.6, 4.25], [4.43, 2.38, 1.8], [6.09, 0.07, 5.92], [4.38, 2.4, 4.8], [1.12, 0.38, 5.33], [7.65, 10.34, 8.64], [8.36, 10.2, 2.54], [3.23, 0.27, 4.11], [7.34, 2.43, 1.89], [1.5, 5.79, 5.0], [1.49, 7.14, 2.7], [10.65, 4.76, 3.08], [3.11, 6.02, 0.32], [0.26, 9.74, 2.91], [5.49, 0.07, 0.45], [7.97, 0.25, 0.2], [6.52, 8.05, 3.13], [9.6, 3.19, 0.75], [5.7, 8.29, 6.58], [7.85, 8.9, 5.32], [7.38, 6.13, 5.13], [2.89, 10.73, 0.17], [1.57, 3.62, 0.58], [2.8, 4.25, 2.78], [1.75, 2.07, 9.0], [4.19, 6.15, 6.12], [4.38, 3.78, 9.89], [4.2, 6.54, 3.05]], "Sn": [[9.41, 9.21, 3.99], [10.35, 7.87, 7.17], [9.57, 10.56, 9.53], [5.73, 9.25, 4.68], [3.33, 5.24, 4.56], [3.71, 4.2, 0.94], [9.19, 5.33, 4.54], [8.02, 10.48, 6.64], [9.01, 7.21, 10.2], [6.52, 0.94, 9.67], [5.78, 2.96, 3.14], [10.42, 1.76, 4.99], [3.62, 7.93, 6.76], [5.95, 2.08, 6.07], [9.1, 3.12, 7.52], [1.33, 0.35, 7.49], [8.96, 1.23, 1.68], [4.18, 9.63, 9.95], [1.1, 5.16, 6.88], [7.87, 4.17, 0.98], [6.2, 6.09, 3.26], [6.9, 6.67, 7.0], [1.11, 3.07, 2.49], [0.21, 2.84, 10.04], [6.23, 4.39, 8.99], [3.18, 7.55, 1.65], [1.97, 6.86, 9.49]], "Zr": [[1.05, 10.04, 0.92], [3.2, 3.21, 8.21], [1.88, 9.44, 4.4], [6.73, 9.42, 1.43], [3.79, 0.41, 2.03]]}}, "density": {"method": "The volume that VASP's r²SCAN+rVV10 gave after the learned potential's quench.", "known_error": "It was 4% from the measured density (root mean square) in 45 oxide glasses and dense films.", "g_per_cm3": 6.48}, "thermal_conductivity": {"method": "Calculated by the harmonic theory of Allen and Feldman, in r²SCAN+rVV10 without spin, by our plane-wave PAW DFT code. That relaxed the cell's atoms again at its volume, to 0.003 eV/Å, and found its force constants by perturbation theory, at 500 eV and Γ. They were interpolated to 4×4×4 wavevectors, with the long-ranged forces of the Born charges. A mode's diffusivity sums its couplings to the others by the heat flux, and we gave that sum's delta function a Gaussian's standard deviation of 1.1 meV, which is four spacings of the lower half of the modes. The modes have Bose–Einstein statistics, and the structure is frozen at every temperature. Anharmonicity, the long free paths of sound waves, any electrons' heat and a film's interfaces are left out.", "known_error": "It usually reads low, and it failed its check on films. For about 55 bulk oxide glasses at room temperature, it gave a median 0.8 of the measured value, and 0.65 to 1.1 for eight in ten. About a quarter of those were measured as diffusivities, which we multiplied by our own heat capacities. For 19 oxide and nitride films the median was 0.8 too, but that range was 0.5 to 1.6, and it predicted the changes between one laboratory's films no better than assuming none. In–Zn and In–Ga–Zn oxides read 0.45 to 0.75, and no oxide of Hf or Zr could be checked. Other temperatures are nearly unchecked, and the cold values can be much lower still, as Si₃N₄'s was at 100 K.", "at_300_k_w_per_m_k": 0.866, "along_x_y_and_z_at_300_k_w_per_m_k": [0.853, 0.817, 0.928], "by_temperature_w_per_m_k": {"100 K": 0.437, "150 K": 0.602, "200 K": 0.721, "250 K": 0.806, "300 K": 0.866, "400 K": 0.941, "500 K": 0.982, "600 K": 1.01}}, "dielectric_response": {"method": "Perturbation theory in r²SCAN+rVV10 by our DFT code, on a shifted 2×2×2 mesh, with the ions' part from the harmonic modes at Γ. One soft mode can dominate that part in a cell.", "known_error": "These weren't themselves checked against measurements. In 356 oxide cells both constants were a median 2% above those of a method in VASP, whose static constant erred by about 25% against measured oxides. That one was 1.6 to 1.8 times too high for five of nine films with much La or Zr, and only 0.4 to 0.6 of the four highest measured constants, those of Nb₂O₅, SrTa₂O₆, LaLuO₃ and a bismuth borate.", "electronic_dielectric_constant": 4.43, "static_dielectric_constant": 16.7, "mean_born_charges_e": {"Ge": 3.57, "O": -2.15, "Sn": 4.22, "Zr": 5.01}}, "run_times": ["r²SCAN+rVV10 relaxation, perturbation theory with a field and Allen–Feldman sums in our DFT code (102 atoms): 593 s on 16 vCPUs (AMD EPYC)."]}